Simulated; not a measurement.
{"formula": "NaCaSiO3(OH)", "space_group": "P2_1", "property": "point defect", "of": {"defect": "H vacancy"}, "method": {"name": "DD-RSH-CAM supercell at one k-point, with the atoms held where r²SCAN left them after a search in PBEsol, and corrected for its size", "program": "VASP 6.6.1, with our DFT code for the band gap and the permittivities, and pydefect 0.10.1 for the correction"}, "notes": ["Charges from +1 to −1 were calculated, in a supercell of 96 atoms whose images lie 9.8 Å apart. There, at one mean-value k-point, away from Γ, VASP relaxed five defect structures with PBEsol, and then, with r²SCAN, the best at each charge that the defect held. A relaxation stops, often at its first step in the second functional, once it is predicted to gain under 4 meV more in the first or 8 meV in the second, and that gain is counted. One that runs out of steps may have up to 50 meV left. The size correction (after Kumagai and Oba) uses a static permittivity of 6.8 to 12.1 by axis.", "The remaining notes are on the crystal's structure and ground state.", "The gap in r²SCAN is typically 20 to 30% too narrow, by our tests."], "caution": "Some of these results are doubtful; see the notes after them.", "structure": {"cell": {"a": 5.4, "b": 7.033, "c": 5.453, "beta": 116.46}, "sites": [["Na", "2a", 0.1376, 0, 0.2572], ["Ca", "2a", 0.504, 0.2516, -0.007], ["H", "2a", 0.4603, 0.268, 0.4639], ["Si", "2a", 0.1566, 0.5116, 0.3737], ["O", "2a", 0.1755, 0.0024, 0.802], ["O", "2a", 0.2651, 0.5047, 0.7032], ["O", "2a", 0.2885, 0.6928, 0.2884], ["O", "2a", 0.2888, 0.315, 0.2948]], "relaxed_in": "r²SCAN", "starting_structure": "a measured one from the Crystallography Open Database"}, "values": {"host_band_gap_eV": 8.77, "stable_charges": [1, 0, -1], "transition_levels": [{"charges": "+1/0", "above_valence_band_eV": 2.83, "below_conduction_band_eV": 5.94}, {"charges": "0/-1", "above_valence_band_eV": 3.08, "below_conduction_band_eV": 5.69}]}, "ground_state": {"method": "r²SCAN", "program": "our DFT code", "energy_above_hull_meV_per_atom": 0, "magnetic_order": "none"}, "notes_on_the_results": {"notes": ["VASP then ran DD-RSH-CAM on three of the defect's structures and on the perfect cell, with the atoms held. Those are the states that were stable in r²SCAN or might become so, and the hybrid hasn't tested any other charge. The valence-band top is the perfect cell's highest level, moved by r²SCAN's step from its k-point to the true top, and the gap of 8.8 eV is DD-RSH-CAM's by our DFT code. DD-RSH-CAM's share of exact exchange falls from 100% at short range to 38% at long range, which is the inverse of the crystal's electronic permittivity, and is half way between at 0.3 Å.", "As the Fermi level rises through the gap, the defect's charge goes from +1 to 0, then −1. (+1/0) lies 2.83 eV above the valence-band top and 5.94 eV below the conduction-band bottom. (0/−1) lies 3.08 eV above the valence-band top and 5.69 eV below the conduction-band bottom.", "Counting from the valence-band top, the study from r²SCAN's energies, in HSE06's gap of 6.3 eV, has (+1/0) at 0.90 eV; (0/−1) at 1.54 eV. That puts (+1/0) 5.39 eV and (0/−1) 4.75 eV below HSE06's conduction-band bottom.", "At a charge of −1, its nearest O (at first 1.03 Å away) moves about 0.3 Å outwards. At a charge of 0, with one unpaired electron and 73% of the atoms' spin on one O, its nearest O (at first 1.03 Å away) moves about 0.05 Å outwards. At a charge of +1, its nearest O (at first 1.03 Å away) moves about 0.45 Å inwards, and two O have formed a bond of 1.53 Å.", "At a charge of 0, DD-RSH-CAM leaves a force of 2.5 eV/Å, net of any in the perfect cell, on an atom, so that state might gain up to some tenths of an eV by relaxing.", "In the study in r²SCAN, the last hole at a charge of +1 is bound hardly more deeply, if at all, than one that traps itself in the perfect crystal, which gains 1.17 eV with its self-interaction avoided. So it may belong or pass to the host, and that charge may not be stable. In our tests on nine oxides of Zn, Cd or main-group metals, DD-RSH-CAM's gap was always wider than the measured one, by 0.7 eV on average. So this gap may be too wide, and levels may lie nearer one edge or both than is given."], "on_the_method": {"known_error": "This sort of defect wasn't checked systematically, but donors' levels deeper than 0.1 eV were 0.4 eV from measured ones on average, and anion vacancies' 0.2 eV."}}, "run_times": {"this_property": ["Our DFT code, r²SCAN DFPT permittivity and Born charges with their ground state (16 atoms, 48 k-points, further k-points of its own for the field's response): 13 s on 16 vCPUs (AMD EPYC).", "Our DFT code, RPA@r²SCAN dielectric matrix at one q-point with its ground state (16 atoms, 4 k-points, 774 empty bands, 150 eV screening cutoff): 16 s on 16 vCPUs (AMD EPYC).", "Our DFT code, DD-RSH-CAM single point (16 atoms, 32 k-points): 59 s on 16 vCPUs (Intel Xeon).", "Our DFT code, DD-RSH-CAM's screened stand-in single point with band energies (16 atoms, 32 k-points, bands at 1 k-point): 60 s on 16 vCPUs (Intel Xeon).", "Our DFT code, r²SCAN single point (16 atoms, 48 k-points): 11 s on 4 vCPUs (Intel Xeon Platinum 8488C).", "Our DFT code, HSE06 single point with band energies (16 atoms, 32 k-points, bands at 1 k-point): 38 s on 16 vCPUs (AMD EPYC).", "Our DFT code, r²SCAN single point with band energies (16 atoms, 96 k-points, bands at 4 k-points): 22 s on 4 vCPUs (AMD EPYC).", "Our DFT code, r²SCAN DFPT Γ-point phonons, permittivity and Born charges with their ground state (16 atoms, 48 k-points, further k-points of its own for the field's response): 29 s on 16 vCPUs (AMD EPYC).", "pydefect, finite-size charge corrections, 6 runs: 2 to 3 s each on 4 vCPUs (AMD EPYC), summing to 14 s.", "Its runs, timed or not, include those on the perfect crystal, and the semilocal search for the defect's structures."]}}